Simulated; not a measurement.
{"formula": "SrIrIn6", "space_group": "Pmma", "property": "surface energy and work function", "of": {"face": "(1 0 0)", "terminations": ["2 In, with In at 0.52 Å beneath it as cut", "In, with SrIrIn2 at 1.61 Å beneath it as cut"]}, "method": {"name": "r²SCAN on a slab", "program": "dft", "known_error": "In our r²SCAN tests, work functions were 0.2 eV too low on average and up to 0.7 (37 faces of 16 crystals), and five elements' mean surface energies within 21% of measurement; compounds' are untested."}, "notes": ["The surface stress is rough: in our test on one face of a metal, it went from 0.8 to 1.9 N/m with the mesh and the thickness.", "The cut breaks 19.4 In–In (3.02 to 3.26 Å), 15.1 Sr–In (3.53 to 3.78 Å) and 2.2 Ir–In (2.62 Å) bonds per nm², for the two new faces together.", "The slab's two sides differ, so its energy and stress are their means, and any pair of numbers is in the order of the terminations.", "The slab is bare and stoichiometric. A learned potential (PET-OMat) chose its cut and starting positions, from which r²SCAN relaxed it, with its middle held. A reconstruction may have been missed, and no other thickness was tried.", "The values leave out spin–orbit coupling."], "structure": {"cell": {"a": 8.554, "b": 4.376, "c": 10.613}, "sites": [["Sr", "2e", 0.25, 0, 0.2937], ["Ir", "2e", 0.25, 0, 0.8579], ["In", "2a", 0, 0, 0], ["In", "2d", 0, 0.5, 0.5], ["In", "2e", 0.25, 0, 0.6021], ["In", "2f", 0.25, 0.5, 0.0428], ["In", "4j", 0.0612, 0.5, 0.7802]], "relaxed_in": "r²SCAN", "starting_structure": "a calculated one from the Open Quantum Materials Database", "slab": {"atoms": 32, "thickness_A": 17.1, "surface_cell": {"a": 4.38, "b": 10.61, "gamma": 90.0}}}, "values": {"mean_surface_energy_J_per_m2": 0.8, "work_function_eV": [4.45, 3.67], "mean_tensile_surface_stress_averaged_over_directions_N_per_m": 0.3, "outer_atoms_move_out_from_slab_middle_A": [{"In": {"least": -0.58, "greatest": 0.39}}, {"In": -0.2}]}, "ground_state": {"method": "r²SCAN", "program": "dft", "energy_above_hull_meV_per_atom": 0, "magnetic_order": "none"}, "notes_on_the_results": {"notes": ["Another cut of this face gives 0.77 J/m².", "Another cut of this face gives 0.8 J/m², as the mean of its two sides."]}, "run_times": {"this_property": ["The learned potential PET-OMat, first guess at the structure, which DFT may not use (16 atoms): 16 s on 4 vCPUs (AMD EPYC).", "The learned potential PET-OMat, screening and relaxations of candidate slabs, 3 runs (at most 112 atoms): from 48 s (1 face) to 6.3 min (13 faces) on 16 vCPUs (AMD EPYC), summing to 7.9 min.", "r²SCAN relaxation in a fixed cell, 8 runs (cell with vacuum): from 29 s (16 atoms, 45 k-points, 5 steps) to 3.8 min (64 atoms, 20 k-points, 7 steps) on 16 vCPUs (AMD EPYC), summing to 13 min.", "r²SCAN single point, 12 runs: from 17 s (16 atoms, 637 k-points) to 3.1 min (64 atoms, 42 k-points, cell with vacuum) on 16 vCPUs (AMD EPYC), summing to 12 min.", "Together these used 8.8 vCPU-hours.", "These runs were for 8 cuts of its faces together."]}}